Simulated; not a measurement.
{"formula": "B4C", "space_group": "Cm", "property": "relaxed structure and ground state", "method": {"name": "LAK", "program": "VASP 6.6.1", "in_general": "The crystal is relaxed with density functional theory in VASP, a plane-wave PAW code, using LAK, a meta-GGA functional, with spin. DFT starts from a learned potential's guess (PET-MAD or PET-OMat) where that lies near the starting structure, and from the starting structure too where the guess goes far. A few collinear magnetic orders are tried wherever a moment survives, and the relaxation keeps the starting symmetry unless such an order lowers it. All this is at 0 K, for perfectly ordered crystals, without zero-point energy, spin–orbit coupling, a Hubbard U or long-range dispersion forces. VASP gives the energies, forces and stresses, and our own optimiser moves the atoms and the cell, with the stress corrected for the finite cutoff.", "caveats": ["Real boron carbide has mostly B₁₁C icosahedra and C–B–C chains, and is rhombohedral because the C takes different places in different icosahedra. In this ordered monoclinic model it always takes the same."]}, "structure": {"cell": {"a": 8.784, "b": 5.616, "c": 5.071, "beta": 118.9}, "sites": [["B", "2a", 0, 0, 0], ["B", "2a", 0.1857, 0, 0.6555], ["B", "2a", 0.3838, 0, 0.6306], ["B", "2a", 0.6941, 0, 0.8093], ["B", "4b", 0.0251, 0.1623, 0.3231], ["B", "4b", 0.133, 0.2562, 0.1187], ["B", "4b", 0.2511, 0.2541, 0.5136], ["B", "4b", 0.3568, 0.1608, 0.3045], ["C", "2a", 0.1964, 0, 0.9938], ["C", "2a", 0.5736, 0, 0.9236], ["C", "2a", 0.8167, 0, 0.7009]], "relaxed_in": "LAK", "starting_structure": "a calculated one from the Materials Project", "before_relaxation": {"space_group": "Cm", "cell": {"a": 8.755, "b": 5.594, "c": 5.046, "beta": 118.8}, "sites": [["B", "2a", 0, 0, 0], ["B", "2a", 0.1852, 0, 0.6566], ["B", "2a", 0.3833, 0, 0.631], ["B", "2a", 0.6939, 0, 0.8082], ["B", "4b", 0.0248, 0.1625, 0.3239], ["B", "4b", 0.1327, 0.2569, 0.1184], ["B", "4b", 0.2509, 0.2544, 0.5141], ["B", "4b", 0.3566, 0.161, 0.3039], ["C", "2a", 0.1964, 0, 0.9943], ["C", "2a", 0.5729, 0, 0.9228], ["C", "2a", 0.8176, 0, 0.7012]]}}, "values": {"volume_Å3_per_atom": 7.3, "density_g_per_cm3": 2.51, "formation_energy_eV_per_atom": -0.117, "band_gap_eV": 3.5, "least_direct_gap_eV": 3.78, "magnetic_order": "none"}, "notes_on_the_results": {"notes": ["Relaxed B₄C: space group Cm, 15 atoms in the primitive cell, 7.30 Å³ per atom, 2.51 g/cm³", "Neighbours: B1 and B6 have 2 C at 1.59 to 1.77 Å and 4 B at 1.75 to 1.80 Å. B2, B3 and B7 have 1 C at 1.61 to 1.67 Å and 5 B at 1.75 to 1.83 Å. B4 has 2 C at 1.43 Å (179° apart). B5 has 6 B at 1.75 to 1.83 Å. B8 has 5 B at 1.75 to 1.81 Å and 1 C at 1.77 Å. C1 has 6 B (1 at 1.67, 1 at 1.74 and 4 at 1.77 Å). C2 has 4 B (1 at 1.43, 1 at 1.61 and 2 at 1.62 Å). C3 has 4 B (1 at 1.43, 1 at 1.59 and 2 at 1.62 Å).", "Formation energy: −0.117 eV per atom, from α-rhombohedral B (space group R-3m) and graphite (space group P6_3/mmc).", "Magnetism: no moments survive from a start with parallel spins.", "Band gap (LAK): 3.50 eV, indirect, from the zone-boundary point k = (1, 0, 0) to the zone-boundary point k = (0, 0, 0.5). The least direct gap is 3.78 eV, at the zone-boundary point k = (0, 0, 0.5). Here k is in the reciprocal axes of the conventional cell."]}, "run_times": {"this_calculation": ["The learned potential PET-MAD, first guess at the structure, which DFT may not use (15 atoms): 10 s on 4 vCPUs (AMD EPYC).", "VASP, LAK single point, 2 runs (15 atoms): 58 s (48 k-points, spin-polarised, light settings) and 86 s (189 k-points) on 4 vCPUs (AMD EPYC).", "The learned potential PET-OMat, finite-difference Hessian to precondition DFT's relaxation (15 atoms): 10 s on 4 vCPUs (AMD EPYC).", "VASP, LAK relaxation (15 atoms, 48 k-points, 4 steps): 2.1 min on 4 vCPUs (AMD EPYC).", "VASP, LAK single point with band energies (15 atoms, 80 k-points, bands at 169 k-points): 4.8 min on 4 vCPUs (AMD EPYC).", "Together these used 39 vCPU-minutes."]}}